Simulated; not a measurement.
{"formula": "PrNiP", "space_group": "P6_3/mmc", "property": "Bader charges", "method": {"name": "r²SCAN, with Bader's analysis of the density", "program": "our DFT code", "known_error": "In our tests on ten compounds of lanthanides with 4f in the core, our DFT code's charge on the lanthanide was 0.03 to 0.08 e higher than VASP's, and no other element's differed by more."}, "notes": ["A Bader charge is not an oxidation state: in a salt it's usually smaller, and in an alloy it also counts how the atoms share the space.", "Our own script averages the atoms' charges, and gives any maximum of the density on a bond between two like atoms of a non-metal or metalloid to those atoms.", "Electrons between the atoms, as in an electride, count as an atom's unless the density has a maximum there.", "The remaining notes are on the crystal's structure and ground state.", "Pr is calculated as trivalent, with its 4f electrons held in the core, so their moment and levels are left out. Its PAW file is pslibrary's, regenerated with an added f projector that was set by agreement with VASP."], "structure": {"cell": {"a": 3.963, "c": 16.455}, "sites": [["Pr", "2a", 0, 0, 0], ["Pr", "2b", 0, 0, 0.25], ["Ni", "4f", "1/3", "2/3", 0.124], ["P", "4f", "1/3", "2/3", 0.6254]], "relaxed_in": "r²SCAN", "starting_structure": "a calculated one from the Materials Project"}, "values": {"mean_charges_e": {"Pr": 1.6, "Ni": -0.38, "P": -1.22}, "mean_basin_volumes_Å3": {"Pr": 19.5, "Ni": 15.4, "P": 21.1}}, "ground_state": {"method": "r²SCAN", "program": "our DFT code", "energy_above_hull_meV_per_atom": 11, "magnetic_order_without_4f_moments": "none"}, "notes_on_the_results": {"notes": ["The remaining notes are on the crystal's structure and ground state.", "The crystal lies 11 meV per atom above another structure of this formula, in space group P6_3/mmc too but with its atoms arranged differently."]}, "run_times": {"this_property": ["Our DFT code, r²SCAN single point with Bader charges (12 atoms, 507 k-points): 28 s on 4 vCPUs (AMD EPYC)."]}}